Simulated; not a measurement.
{"formula": "NiSi", "space_group": "Pnma", "property": "phonon-limited electrical resistivity", "method": {"name": "Harmonic phonons and their coupling to the electrons by linear response in r²SCAN, without spin–orbit coupling, and then the Boltzmann equation, whose result our own script scales to the converged plasma energy", "program": "dft", "known_error": "In our tests it gave 0.35 to 1.6 times the measured resistivities of 37 compounds, and typically 0.85 times."}, "notes": ["The mesh of phonons stands for a supercell 11 Å wide. The electrons' smearing of 0.4 eV, with which the phonons were calculated, can hide a weak charge-density wave.", "The resistivity that is given without an axis is the inverse of the conductivity's mean over directions, the mean free path is a mean too, and the plasma energy a root mean square.", "In our tests on 20 superconductors, λ in r²SCAN was typically 1.5 times the value inferred from experiment."], "caution": "The crystal's structure or ground state is in some doubt; see the notes after the results.", "structure": {"cell": {"a": 5.105, "b": 3.353, "c": 5.559}, "sites": [["Ni", "4c", 0.0079, 0.25, 0.1888], ["Si", "4c", 0.1787, 0.25, 0.584]], "relaxed_in": "r²SCAN", "starting_structure": "a measured one from the Crystallography Open Database"}, "values": {"resistivity_300K_microohm_cm": 9.3, "resistivity_by_axis_300K_microohm_cm": {"a": 8.9, "b": 9.6, "c": 9.4}, "resistivity_rise_300K_percent_per_K": 0.39, "resistivity_77K_microohm_cm": 1.0, "resistivity_of_8nm_wire_along_best_of_three_axes_300K_microohm_cm": 17, "current_weighted_mean_free_path_300K_nm": 14, "drude_lifetime_300K_fs": 18, "electronic_thermal_conductivity_by_wiedemann_franz_300K_W_per_m_K": 79, "plasma_energy_eV": 5.4, "root_mean_square_fermi_speed_1e6_m_per_s": 0.74, "states_of_both_spins_at_fermi_level_per_eV_per_atom": 0.25, "electron_phonon_coupling_lambda": 0.23, "transport_electron_phonon_coupling": 0.26, "phonon_energy_below_which_half_of_the_transport_coupling_lies_meV": 23}, "measured": ["The measured resistivity is about 10 μΩ cm, along a, at room temperature, on a single crystal (quoted by Dahal et al., arXiv:1602.05840, 2016). In this crystal's measurements the axes have been renamed where needed, so that a, b and c should be those of about 5.17, 3.34 and 5.61 Å. The papers and the calculated cell may name them otherwise.", "A measured resistivity includes scattering by defects, and in a magnet by spins.", "Measured: plasma energy 3.8 eV (Drude fit to optical constants).", "Measured: resistivity 10.5 μΩ cm (298 K).", "Measured: resistivity 14 μΩ cm.", "Measured: resistivity 20.2 μΩ cm (293 K)."], "ground_state": {"method": "r²SCAN", "program": "dft", "energy_above_hull_meV_per_atom": 0, "magnetic_order": "none"}, "notes_on_the_results": {"notes": ["In μΩ cm, the resistivity is 1207 times the transport coupling, λ_tr, over the square of the plasma energy in eV, times 0.91 for how fully 300 K excites the phonons, and times 0.94 for the rest: the current favours the states that scatter least, and the bands change within kT of the Fermi level. The rise with temperature and the value at 77 K are by Ziman's formula, which at 77 K lay 10 to 80% above the full Boltzmann equation in our tests.", "The wire is a square one along a, the best of three directions at right angles, whose walls scatter every electron diffusely.", "The mean free path isn't scaled to the converged plasma energy, and its convergence with the mesh for the Fermi surface wasn't checked. With an eighth of the points on the mesh for the Fermi surface, the resistivity comes out 1% lower, and the wire's differs by 5%. The full mesh's density of states is within 3% of the converged one. The phonons' own mesh wasn't refined. The phonons were calculated directly at only some of the wavevectors that would double the primitive cell, so an instability there could be missed. They are only interpolated at q = (0, 0, 0.5), q = (0, 0.5, 0), q = (0.5, 0, 0), q = (0.5, 0, 0.5), q = (0.5, 0.5, 0) and q = (0.5, 0.5, 0.5) in the reciprocal axes of the cell that is given.", "The remaining notes are on the crystal's structure and ground state.", "Learned potentials relaxed some other structures of this formula and put them higher, and DFT didn't calculate them, so one may still be lower."]}, "run_times": {"this_property": ["r²SCAN single point, 2 runs (8 atoms): 4 s (90 k-points) and 38 s (924 k-points) on 4 vCPUs (Intel Xeon).", "r²SCAN relaxation (8 atoms, 400 k-points, 3 steps): 15 s on 16 vCPUs (Intel Xeon).", "r²SCAN DFPT electron–phonon coupling with its ground state, Boltzmann resistivity and Eliashberg equations (8 atoms, 486 k-points, 18-point q-mesh, 9,216-point fine k- and q-mesh): 63 min on 60 vCPUs (AMD EPYC).", "Together these used 63 vCPU-hours."]}}